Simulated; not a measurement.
{"formula": "HfZrZn2Ga", "space_group": "Amm2", "property": "Bader charges", "method": {"name": "r²SCAN, with Bader's analysis of the density", "program": "our DFT code", "known_error": "In our tests on over 100 crystals, our DFT code's and VASP's mean charges of an element differed by 0.01 e in the median, and by about 0.3 e at most, in perchlorates, where our DFT code's match a calculation with all the electrons."}, "notes": ["A Bader charge is not an oxidation state: in a salt it's usually smaller, and in an alloy it also counts how the atoms share the space.", "Our own script averages the atoms' charges, and gives any maximum of the density on a bond between two like atoms of a non-metal or metalloid to those atoms.", "Electrons between the atoms, as in an electride, count as an atom's unless the density has a maximum there.", "The values leave out spin–orbit coupling."], "structure": {"cell": {"a": 3.13, "b": 4.206, "c": 13.139}, "sites": [["Hf", "2a", 0, 0, 0], ["Zr", "2a", 0, 0, 0.2331], ["Zn", "2b", 0.5, 0, 0.4177], ["Zn", "2b", 0.5, 0, 0.8182], ["Ga", "2b", 0.5, 0, 0.616]], "relaxed_in": "r²SCAN", "starting_structure": "a calculated one from the Open Quantum Materials Database"}, "values": {"mean_charges_e": {"Hf": 1.16, "Zr": 1.17, "Zn": -0.73, "Ga": -0.87}, "mean_basin_volumes_Å3": {"Hf": 16.3, "Zr": 16.1, "Zn": 16.7, "Ga": 20.7}}, "ground_state": {"method": "r²SCAN", "program": "our DFT code", "energy_above_hull_meV_per_atom": 72, "magnetic_order": "none"}, "run_times": {"this_property": ["Our DFT code, r²SCAN single point with Bader charges (5 atoms, 960 k-points): 39 s on 4 vCPUs (AMD EPYC)."]}}